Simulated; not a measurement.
{"material": "amorphous Tm₀.₈Ta₀.₂O₁.₇ on monolayer MoS₂", "family": "amorphous insulators on monolayer channels", "design": {"channel": "MoS2", "host": "Tm", "guest": "Ta", "share": 0.2, "nitrogen": 0}, "what": "one periodic stack of amorphous Tm₀.₈Ta₀.₂O₁.₇ and monolayer MoS₂, with two interfaces", "formula": "Mo12Ta8Tm32H8O72S24", "method": "A stack is periodic, with one perfect trigonal prismatic sheet of 12 formula units between the two faces of a film of the insulator. The film was melted and quenched alone by the learned potential PET-MAD, with every mass set to 25 u, and four hydrogens on each face, which extra anions balance (two H₂O in an oxide). Restraints kept it within 21 Å, the anions apart, and each hydrogen on an anion near its face. That potential, with D3's dispersion, laid the sheet on the film and set the stack's height. Then r²SCAN+rVV10 relaxed its atoms for up to about eight steps at Γ, and r²SCAN at one other k-point lined up the sheet and the film's middle by the potentials at their atoms. The insulator's edges are medians over 6 cells of the glass alone, which PET-MAD quenched and r²SCAN relaxed. They are from PBE0 with 1/ε∞ of exact exchange, in one snapshot of PET-MAD's zero-point and 300 K vibrations. The sheet is cut from the 2H crystal, as r²SCAN+rVV10 relaxes that. Its edges are the free sheet's in HSE06, each moved as spin–orbit coupling moves r²SCAN's. The code is our DFT code, but for the crystal, the spin–orbit shifts and the glass's ε∞, which are VASP's.", "check_against_measurements": {"summary": "This method failed its check, against 20 barriers for holes by photoemission on MoS₂ and WS₂ of one or more layers. A change of insulator was 1.31 eV off (root mean square), where 0.5 was allowed and predicting no change gives 1.28. The values were 1.0 eV off, and the worst, one each of TiO₂ and ZnO, 2.5 eV. Three changes of channel on silica were 0.95 eV off, against 0.57. Six conduction edges by internal photoemission were from 0.4 eV too low to 1.4 eV too high. These figures are from before hydrogen was tethered to the anions in the melt. The channel's gap, which the barrier for electrons subtracts, is unchecked, as are the density, the permittivity and the bonds.", "properties": {}}, "known_limit": "Where our DFT code holds a lanthanide's 4f shell in the core, it uses pslibrary's PAW files with an added f projector. That projector was set by agreement with VASP, so a repeat in VASP isn't wholly independent.", "caveats": ["The barriers rest on the dipoles of the film's faces, which the potential and the assumed amount of hydrogen set, and the standard errors leave that out. The potential feels no long-range field, and nothing keeps a film unpolarised. So a stack's barriers are for the film's middle, between faces whose own can differ by 2 eV. An insulator that is grown on a sheet may meet it quite differently, and its screening of the sheet's gap isn't included.", "A stack has a gap if r²SCAN gives it over 0.3 eV at its one k-point. The others are averaged in, and the mean is unsound if they are the majority.", "The learned potential treated Tm as Lu. DFT has Tm with its 4f shell in the core, so the edges leave out any 4f levels.", "By our own rule, a cell is partly crystallised if its cations' strongest Bragg peak is over half a perfect crystal's. Glassy ones have 0.15 to 0.4 of it, and some lie between.", "The hybrid's gaps of these glasses can miss those of real films by about 2 eV either way. Silica's is 9.9 eV against a measured 8.9 (Afanas'ev and Stesmans, 2000).", "The quick quench leaves defects in some films, such as molecules of water, or silicon with under four anions."], "this_stack": {"electron_barrier_ev": 2.958, "hole_barrier_ev": 0.8, "r2scan_gap_at_one_k_point_ev": 1.846}, "mean_of_all_stacks": {"electron_barrier_ev": 3.018, "hole_barrier_ev": 0.741, "percent_with_a_gap": 100.0}, "partly_crystallised": false, "strongest_bragg_peak_of_the_cations": 0.399, "closest_pair_across_without_hydrogen": {"atoms": "S–O", "angstrom": 2.82}, "hydrogens_on_no_anion": 0, "oxygens_with_two_or_more_hydrogens": 1, "quench_ps": 14.4, "structure_from_learned_potential": {"lattice_angstrom": [[11.0, 0.0, 0.0], [-5.5, 9.526, 0.0], [0.0, 0.0, 22.627]], "sites_fractional": [["Mo", 0.1985, 0.6864, 0.0612], ["S", 0.871, 0.3548, 0.9948], ["S", 0.8632, 0.3513, 0.1302], ["Mo", 0.3657, 0.0204, 0.0586], ["S", 0.0316, 0.686, 0.9927], ["S", 0.0322, 0.6878, 0.1301], ["Mo", 0.1981, 0.1874, 0.0607], ["S", 0.8654, 0.8541, 0.9912], ["S", 0.8638, 0.8532, 0.1293], ["Mo", 0.3654, 0.5192, 0.0606], ["S", 0.0315, 0.1878, 0.9929], ["S", 0.0321, 0.1841, 0.1308], ["Mo", 0.5326, 0.8546, 0.0586], ["S", 0.1973, 0.5179, 0.9938], ["S", 0.2011, 0.5219, 0.1308], ["Mo", 0.5316, 0.3535, 0.0589], ["S", 0.1963, 0.0205, 0.9917], ["S", 0.1988, 0.02, 0.1281], ["Mo", 0.6985, 0.687, 0.0596], ["S", 0.3636, 0.353, 0.9912], ["S", 0.3667, 0.3531, 0.1287], ["Mo", 0.8649, 0.0199, 0.0606], ["S", 0.5309, 0.6855, 0.9908], ["S", 0.5315, 0.6898, 0.1274], ["Mo", 0.6987, 0.1856, 0.0597], ["S", 0.3625, 0.8506, 0.9905], ["S", 0.3681, 0.8558, 0.1274], ["Mo", 0.8659, 0.5202, 0.0613], ["S", 0.5333, 0.1876, 0.9896], ["S", 0.5323, 0.1882, 0.127], ["Mo", 0.0302, 0.8526, 0.0607], ["S", 0.6999, 0.5202, 0.9911], ["S", 0.6974, 0.5195, 0.1283], ["Mo", 0.0336, 0.3522, 0.0633], ["S", 0.7002, 0.0206, 0.9903], ["S", 0.6971, 0.0192, 0.1288], ["Tm", 0.9952, 0.4402, 0.6146], ["O", 0.5895, 0.5871, 0.2474], ["O", 0.5425, 0.8594, 0.2715], ["Ta", 0.0802, 0.0614, 0.679], ["Tm", 0.5683, 0.1268, 0.4263], ["O", 0.3932, 0.1267, 0.5608], ["O", 0.1044, 0.8728, 0.8627], ["O", 0.8837, 0.1985, 0.612], ["O", 0.7055, 0.5305, 0.3962], ["O", 0.3114, 0.9045, 0.7446], ["O", 0.7228, 0.7163, 0.6175], ["Tm", 0.7337, 0.9909, 0.5597], ["O", 0.2092, 0.4881, 0.2907], ["Tm", 0.1076, 0.6035, 0.3134], ["O", 0.8416, 0.343, 0.6897], ["O", 0.4853, 0.4306, 0.8422], ["Tm", 0.399, 0.8994, 0.552], ["Tm", 0.5657, 0.8704, 0.7943], ["Tm", 0.5325, 0.7856, 0.4285], ["O", 0.6004, 0.8109, 0.705], ["O", 0.416, 0.3996, 0.7082], ["Tm", 0.4364, 0.6094, 0.299], ["O", 0.4369, 0.5671, 0.4633], ["Tm", 0.7496, 0.9251, 0.3149], ["Tm", 0.7552, 0.2598, 0.3029], ["O", 0.736, 0.4277, 0.7868], ["Tm", 0.2004, 0.8007, 0.4212], ["Ta", 0.3956, 0.8993, 0.2933], ["O", 0.67, 0.7884, 0.8356], ["O", 0.935, 0.608, 0.6466], ["Tm", 0.0834, 0.2181, 0.5475], ["Tm", 0.5887, 0.1851, 0.8331], ["O", 0.169, 0.5146, 0.6906], ["O", 0.0753, 0.6468, 0.7711], ["O", 0.9081, 0.4733, 0.2679], ["Tm", 0.5455, 0.6401, 0.5475], ["O", 0.2699, 0.7818, 0.6276], ["Tm", 0.3912, 0.6877, 0.6595], ["O", 0.8877, 0.1664, 0.3109], ["O", 0.6004, 0.4746, 0.5567], ["Tm", 0.4412, 0.0884, 0.6972], ["Tm", 0.8265, 0.6163, 0.5691], ["O", 0.6634, 0.9943, 0.3995], ["Tm", 0.3969, 0.194, 0.3155], ["O", 0.612, 0.7191, 0.3573], ["Tm", 0.1549, 0.2941, 0.3261], ["Tm", 0.8865, 0.1576, 0.4114], ["O", 0.1102, 0.4237, 0.5429], ["O", 0.1088, 0.3096, 0.4154], ["O", 0.8826, 0.6361, 0.8629], ["O", 0.971, 0.8681, 0.7151], ["O", 0.5651, 0.3012, 0.6522], ["Ta", 0.7721, 0.1495, 0.6869], ["O", 0.159, 0.1581, 0.7527], ["O", 0.0763, 0.5668, 0.4153], ["Tm", 0.8475, 0.4906, 0.4435], ["Ta", 0.8985, 0.4784, 0.8361], ["O", 0.2728, 0.9406, 0.3435], ["Tm", 0.4989, 0.4202, 0.4309], ["O", 0.3045, 0.2883, 0.5101], ["Tm", 0.2622, 0.8193, 0.8289], ["O", 0.3897, 0.4045, 0.3425], ["Ta", 0.7781, 0.8212, 0.6871], ["O", 0.4774, 0.9675, 0.8524], ["Ta", 0.1653, 0.5196, 0.7729], ["Tm", 0.4007, 0.3401, 0.6096], ["Tm", 0.7637, 0.6203, 0.3125], ["O", 0.4319, 0.1989, 0.7804], ["O", 0.8639, 0.8331, 0.2823], ["O", 0.3889, 0.5276, 0.6094], ["O", 0.9025, 0.0885, 0.4984], ["O", 0.1862, 0.1311, 0.2957], ["O", 0.9772, 0.3794, 0.7929], ["O", 0.5244, 0.8127, 0.5845], ["O", 0.9907, 0.7073, 0.347], ["O", 0.5446, 0.1047, 0.329], ["Tm", 0.9266, 0.9001, 0.4718], ["Tm", 0.0555, 0.9292, 0.3343], ["O", 0.3879, 0.1963, 0.4124], ["O", 0.8454, 0.4347, 0.5499], ["O", 0.3986, 0.0518, 0.2392], ["O", 0.2469, 0.4125, 0.8037], ["O", 0.36, 0.9815, 0.47], ["O", 0.7266, 0.6495, 0.7316], ["Ta", 0.2769, 0.1025, 0.4878], ["O", 0.6994, 0.8196, 0.4963], ["O", 0.6241, 0.3177, 0.4714], ["O", 0.6166, 0.0723, 0.5181], ["O", 0.7784, 0.3268, 0.881], ["O", 0.3485, 0.6936, 0.7837], ["Tm", 0.1225, 0.7841, 0.6921], ["O", 0.6076, 0.0704, 0.6401], ["O", 0.1711, 0.2283, 0.6325], ["Tm", 0.2115, 0.5106, 0.4636], ["O", 0.6192, 0.363, 0.2822], ["O", 0.6382, 0.1063, 0.7552], ["O", 0.7961, 0.296, 0.3932], ["O", 0.1062, 0.0292, 0.5314], ["Ta", 0.3373, 0.3109, 0.7751], ["O", 0.2449, 0.7625, 0.2517], ["O", 0.2207, 0.0182, 0.6635], ["O", 0.1299, 0.9578, 0.4306], ["O", 0.9139, 0.9778, 0.386], ["O", 0.3294, 0.7407, 0.4834], ["O", 0.1209, 0.5847, 0.8677], ["O", 0.9159, 0.9682, 0.6241], ["O", 0.8505, 0.0391, 0.7165], ["O", 0.3504, 0.7521, 0.36], ["Tm", 0.7391, 0.4697, 0.6967], ["Tm", 0.6977, 0.6224, 0.8246], ["Tm", 0.6289, 0.2607, 0.5595], ["O", 0.92, 0.6998, 0.4899], ["H", 0.6273, 0.6481, 0.2137], ["H", 0.9144, 0.4755, 0.2253], ["H", 0.6048, 0.3947, 0.2444], ["H", 0.3243, 0.0174, 0.2103], ["H", 0.1113, 0.9301, 0.8964], ["H", 0.4383, 0.4575, 0.8711], ["H", 0.009, 0.7812, 0.8652], ["H", 0.1444, 0.5482, 0.9023]]}, "structure_after_r2scan": {"lattice_angstrom": [[11.0, 0.0, 0.0], [-5.5, 9.526, 0.0], [0.0, 0.0, 22.627]], "sites_fractional": [["Mo", 0.2156, 0.6822, 0.0605], ["S", 0.8871, 0.3498, 0.9925], ["S", 0.8808, 0.3473, 0.1298], ["Mo", 0.3826, 0.0153, 0.0588], ["S", 0.0489, 0.681, 0.9912], ["S", 0.0486, 0.6825, 0.1293], ["Mo", 0.2157, 0.1826, 0.0606], ["S", 0.8822, 0.8487, 0.9898], ["S", 0.8814, 0.8479, 0.1283], ["Mo", 0.3831, 0.5154, 0.0603], ["S", 0.05, 0.1836, 0.9916], ["S", 0.048, 0.1797, 0.1301], ["Mo", 0.5487, 0.8495, 0.0578], ["S", 0.2153, 0.514, 0.9924], ["S", 0.2177, 0.5171, 0.1303], ["Mo", 0.5491, 0.3484, 0.0596], ["S", 0.2155, 0.0172, 0.991], ["S", 0.2142, 0.0135, 0.1277], ["Mo", 0.7155, 0.6821, 0.0589], ["S", 0.3816, 0.3483, 0.9913], ["S", 0.3835, 0.3488, 0.1297], ["Mo", 0.8821, 0.015, 0.0595], ["S", 0.5478, 0.6804, 0.9896], ["S", 0.5496, 0.6856, 0.1272], ["Mo", 0.7163, 0.1821, 0.059], ["S", 0.3792, 0.8468, 0.9897], ["S", 0.3843, 0.8501, 0.1279], ["Mo", 0.8827, 0.5151, 0.0601], ["S", 0.5495, 0.1824, 0.9895], ["S", 0.5498, 0.1816, 0.1278], ["Mo", 0.0477, 0.8477, 0.0592], ["S", 0.7157, 0.5141, 0.9904], ["S", 0.7158, 0.5158, 0.1285], ["Mo", 0.05, 0.3483, 0.062], ["S", 0.717, 0.0165, 0.9894], ["S", 0.7145, 0.0145, 0.128], ["Tm", 0.9863, 0.4387, 0.615], ["O", 0.5946, 0.5861, 0.2461], ["O", 0.5331, 0.8526, 0.2722], ["Ta", 0.0793, 0.0772, 0.6866], ["Tm", 0.56, 0.1295, 0.4267], ["O", 0.3907, 0.1218, 0.5599], ["O", 0.0973, 0.866, 0.8725], ["O", 0.8812, 0.2022, 0.6127], ["O", 0.7066, 0.5276, 0.3891], ["O", 0.2853, 0.9278, 0.7538], ["O", 0.7333, 0.7395, 0.6134], ["Tm", 0.7233, 0.9821, 0.5608], ["O", 0.2032, 0.4835, 0.287], ["Tm", 0.1083, 0.6014, 0.3147], ["O", 0.8162, 0.3424, 0.6839], ["O", 0.4848, 0.4721, 0.8433], ["Tm", 0.3961, 0.9036, 0.5491], ["Tm", 0.5691, 0.8783, 0.7922], ["Tm", 0.5201, 0.7827, 0.4333], ["O", 0.6003, 0.8179, 0.7024], ["O", 0.447, 0.398, 0.7148], ["Tm", 0.4321, 0.6025, 0.2966], ["O", 0.4306, 0.56, 0.4672], ["Tm", 0.7364, 0.9139, 0.3194], ["Tm", 0.7455, 0.2535, 0.3032], ["O", 0.7296, 0.434, 0.7833], ["Tm", 0.1842, 0.7976, 0.4221], ["Ta", 0.3883, 0.8958, 0.2952], ["O", 0.6791, 0.8018, 0.8341], ["O", 0.9358, 0.6137, 0.6473], ["Tm", 0.0718, 0.2085, 0.5544], ["Tm", 0.5852, 0.1829, 0.832], ["O", 0.1648, 0.5356, 0.6858], ["O", 0.0696, 0.6551, 0.7731], ["O", 0.8959, 0.48, 0.2704], ["Tm", 0.5427, 0.6277, 0.5517], ["O", 0.3004, 0.8341, 0.6392], ["Tm", 0.3928, 0.6938, 0.6601], ["O", 0.88, 0.1638, 0.3111], ["O", 0.6147, 0.4714, 0.5807], ["Tm", 0.4208, 0.046, 0.6839], ["Tm", 0.8378, 0.628, 0.57], ["O", 0.6538, 0.9901, 0.4007], ["Tm", 0.3852, 0.1856, 0.3137], ["O", 0.587, 0.7101, 0.3616], ["Tm", 0.1392, 0.2858, 0.3224], ["Tm", 0.8782, 0.1559, 0.4136], ["O", 0.1046, 0.4175, 0.545], ["O", 0.1019, 0.3081, 0.4127], ["O", 0.88, 0.6345, 0.8637], ["O", 0.9682, 0.8786, 0.7198], ["O", 0.5384, 0.2616, 0.6547], ["Ta", 0.7647, 0.1516, 0.6857], ["O", 0.1628, 0.1716, 0.76], ["O", 0.067, 0.5587, 0.4151], ["Tm", 0.8436, 0.4897, 0.4433], ["Ta", 0.8919, 0.4801, 0.8299], ["O", 0.267, 0.9447, 0.3434], ["Tm", 0.4965, 0.4299, 0.4201], ["O", 0.2982, 0.2858, 0.5179], ["Tm", 0.2596, 0.8266, 0.8314], ["O", 0.3814, 0.3977, 0.3368], ["Ta", 0.7802, 0.8317, 0.6864], ["O", 0.4786, 0.9658, 0.8531], ["Ta", 0.1628, 0.5314, 0.7688], ["Tm", 0.3891, 0.3234, 0.6159], ["Tm", 0.7794, 0.6061, 0.3053], ["O", 0.4197, 0.2136, 0.8082], ["O", 0.8513, 0.8217, 0.2839], ["O", 0.3965, 0.525, 0.6189], ["O", 0.8949, 0.0839, 0.5001], ["O", 0.1758, 0.1256, 0.2914], ["O", 0.9732, 0.3859, 0.7843], ["O", 0.5081, 0.7987, 0.5795], ["O", 0.9943, 0.7091, 0.3474], ["O", 0.5368, 0.1003, 0.329], ["Tm", 0.9216, 0.9005, 0.4714], ["Tm", 0.0485, 0.9279, 0.3337], ["O", 0.3836, 0.2017, 0.4127], ["O", 0.8468, 0.4412, 0.5474], ["O", 0.3898, 0.0456, 0.238], ["O", 0.2507, 0.4333, 0.7985], ["O", 0.3516, 0.9811, 0.4681], ["O", 0.725, 0.6567, 0.7276], ["Ta", 0.2723, 0.1055, 0.4879], ["O", 0.6922, 0.8104, 0.4971], ["O", 0.6179, 0.3273, 0.4735], ["O", 0.6103, 0.0695, 0.5165], ["O", 0.7817, 0.3282, 0.8769], ["O", 0.3485, 0.713, 0.7748], ["Tm", 0.1087, 0.791, 0.6967], ["O", 0.6094, 0.055, 0.635], ["O", 0.1663, 0.2439, 0.6409], ["Tm", 0.2021, 0.503, 0.4649], ["O", 0.6067, 0.3504, 0.2774], ["O", 0.6209, 0.0991, 0.7511], ["O", 0.784, 0.2909, 0.3935], ["O", 0.1008, 0.0252, 0.5324], ["Ta", 0.3453, 0.3238, 0.7813], ["O", 0.2368, 0.7624, 0.2518], ["O", 0.2123, 0.0305, 0.6639], ["O", 0.1254, 0.966, 0.4296], ["O", 0.9065, 0.9775, 0.3858], ["O", 0.3115, 0.735, 0.484], ["O", 0.1259, 0.5826, 0.8636], ["O", 0.9225, 0.9869, 0.6276], ["O", 0.8466, 0.0469, 0.7199], ["O", 0.3338, 0.749, 0.3601], ["Tm", 0.698, 0.4578, 0.6907], ["Tm", 0.7032, 0.6334, 0.8213], ["Tm", 0.6288, 0.264, 0.5607], ["O", 0.927, 0.7032, 0.487], ["H", 0.648, 0.6702, 0.2228], ["H", 0.9016, 0.4738, 0.2279], ["H", 0.5882, 0.3945, 0.2442], ["H", 0.3063, 0.002, 0.2139], ["H", 0.0839, 0.9462, 0.8709], ["H", 0.4381, 0.5201, 0.8588], ["H", 0.0004, 0.7738, 0.8716], ["H", 0.1462, 0.5378, 0.896]]}, "definitions": "The barrier for holes is the channel's valence edge less the insulator's, and that for electrons is the insulator's conduction edge less the channel's. By our own rule, the glass's valence edge passes over one filled level for every 20 anions, which in oxides usually puts it 0.2 to 0.7 eV under the highest, and with nitrogen can put it further. Its conduction edge passes over up to as many empty levels that are spread over fewer than ten atoms.", "run_times": ["r²SCAN and HSE06 on the channel in our DFT code, 2 runs (3 to 12 atoms): 8 to 30 s each on 16 vCPUs (AMD EPYC, Intel Xeon).", "melt, quench and vibrations of the glass with PET-MAD, 6 runs (97 atoms): 732 to 1,465 s each on 4 vCPUs (AMD EPYC, Intel Xeon).", "r²SCAN relaxation of the glass in our DFT code, 6 runs (97 atoms): 130 to 481 s each on 16 vCPUs (AMD EPYC, Intel Xeon).", "levels of the glass in our DFT code, once with HSE06 and twice with dielectric-dependent PBE0, 6 runs (97 atoms): 181 to 296 s each on 16 vCPUs (AMD EPYC).", "melt and quench of the film with PET-MAD, 16 runs (120 atoms): 711 to 1,988 s each on 4 vCPUs (AMD EPYC, Intel Xeon).", "relaxation of the sheet on the film with PET-MAD and D3, 16 runs (156 atoms): 234 to 1,237 s each on 4 vCPUs (AMD EPYC, Intel Xeon).", "r²SCAN+rVV10 relaxation of the stack in our DFT code, 16 runs (156 atoms): 74 to 177 s each on 16 vCPUs (AMD EPYC, Intel Xeon)."]}